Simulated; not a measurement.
{"formula": "BaAg2S2", "space_group": "P-3m1", "property": "core-level binding energy in X-ray photoemission", "of": {"line": "S 2p3/2"}, "method": {"name": "HSE06 without the valence electrons' spin–orbit coupling, with a core electron taken out of one atom in a supercell of 45 atoms, and the valence electrons relaxed (ΔSCF)", "program": "dft", "known_error": "In our tests without moments, this calculation in HSE06 missed 25 measured lines of B to Ti by 0.45 eV on average, mostly on the low side."}, "notes": ["The hole leaves the supercell charged. The DFT code adds 0.31 eV for its periodic images, with the electrons' permittivity of 6.3 to 6.5 that it gives in r²SCAN.", "Counted from the valence band's top, an energy tells as much of that top as of the atom's charge, and a spectrum that is counted from the Fermi level would lie higher.", "The energies are the calculation's own, with no measured line to set their scale. In the supercell, the DFT code's search for a lower state of the electrons was off. Satellites, vibrations and surfaces are left out.", "The remaining notes are on the crystal's structure and ground state.", "A real form can lie above another if it is made at high pressure or temperature. DFT can also misrank two forms, as r²SCAN puts rutile above anatase, and hcp Co above bcc.", "r²SCAN puts Cu's and Ag's filled d levels too high, so such a compound's gap is typically 0.6 to 1.1 eV too narrow, and can close."], "caution": "The crystal's structure or ground state is in some doubt; see the notes after the results.", "values": {"binding_energy_from_the_valence_band_top_eV": 160.12, "counted_from": "the valence band's top"}, "structure": {"cell": {"a": 4.385, "c": 7.241}, "sites": [["Ag", "2d", "1/3", "2/3", 0.3764], ["Ba", "1a", 0, 0, 0], ["S", "2d", "1/3", "2/3", 0.7441]], "relaxed_in": "r²SCAN", "starting_structure": "a measured one from the Crystallography Open Database"}, "ground_state": {"method": "r²SCAN", "program": "dft", "energy_above_hull_meV_per_atom": 26, "magnetic_order": "none"}, "notes_on_the_results": {"notes": ["The same calculation in plain r²SCAN gives 162.58 eV. Part of that difference is the core's own, and alike in all of the element's crystals.", "The remaining notes are on the crystal's structure and ground state.", "The crystal lies 26 meV per atom above another structure of this formula, one from our own calculations in space group R-3."]}, "run_times": {"this_property": ["HSE06 single point (5 atoms, 81 k-points): 8 s on 16 vCPUs (AMD EPYC).", "r²SCAN DFPT permittivity and Born charges with their ground state (5 atoms, 196 k-points, 196-point k-mesh for the density and further k-points of its own for the field's response): 28 s on 4 vCPUs (Intel Xeon).", "pydefect, image-charge correction: 2 s on 4 vCPUs (AMD EPYC).", "HSE06 ΔSCF core-level binding energy from a ground state and a spin-polarised core-hole run (45 atoms, 9 k-points): 14 min on 32 vCPUs (AMD EPYC).", "r²SCAN single point (5 atoms, 81 k-points): 3 s on 4 vCPUs (Intel Xeon).", "r²SCAN ΔSCF core-level binding energy from a ground state and a spin-polarised core-hole run (45 atoms, 9 k-points): 61 s on 16 vCPUs (AMD EPYC).", "Together these used 7.6 vCPU-hours."]}}